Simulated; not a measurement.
{"formula": "LaAu2Ge", "space_group": "P6_3/mmc", "property": "Mössbauer parameters", "of": {"nucleus": "197Au"}, "method": {"name": "r²SCAN", "program": "dft", "known_error": "Those of linear gold(I) were 11 to 38% too small, and those of square-planar gold(III) up to 1.9 mm/s off, most of all where the measured one is near zero."}, "notes": ["Spin–orbit coupling is left out, which can move the gradients at and beside Au. In our tests it moved some heavy elements' by next to nothing, and Bi's in Bi₂Se₃ by over half.", "The line was fitted to shifts from −1.47 to +2.45 mm/s, so one outside that range may be further off."], "structure": {"cell": {"a": 4.606, "c": 9.852}, "sites": [["La", "2c", "1/3", "2/3", 0.25], ["Au", "4f", "1/3", "2/3", 0.5884], ["Ge", "2a", 0, 0, 0]], "relaxed_in": "r²SCAN", "starting_structure": "a calculated one from the Alexandria database"}, "values": {"sites": {"Au": {"isomer_shift_mm_per_s": null, "quadrupole_splitting_mm_per_s": 0.32, "Vzz_1e21_V_per_m2": 3.06, "asymmetry": 0, "Vzz_axis": "along c"}}}, "ground_state": {"method": "r²SCAN", "program": "dft", "energy_above_hull_meV_per_atom": 126, "magnetic_order": "none"}, "notes_on_the_results": {"notes": ["The parameters are for atoms at rest. Velocities are for the γ ray of 77.3 keV. The splitting has the sign of eQVzz, for the ground level's tabulated quadrupole moment Q of +547 mb (Stone, IAEA, INDC(NDS)-0833, 2021).", "At Au the isomer shift comes out as +4.86 mm/s.", "By Löwdin's projections in the DFT code, Au's d orbitals hold 9.60 electrons, and dxy + dx²−y² − (dxz + dyz)/2 − dz² is −0.03, with z along the axis of Vzz. These counts move charge from anions to cations, so they compare only between sites with like neighbours, and to about 0.03 electron. A positive imbalance makes Vzz more positive, but uneven p orbitals, which aren't counted, often outweigh it.", "The isomer shift is against a source in Pt, from the density at the nucleus by a straight line that is fitted to the measured shifts of 12 sites. It misses those by nearly a fifth of their range, so the shift isn't given as a value."]}, "run_times": {"this_property": ["r²SCAN single point with electric field gradients (8 atoms, 2,916 k-points): 60 s on 4 vCPUs (Intel Xeon).", "r²SCAN single point with electric field gradients on a coarser k-mesh as a check (8 atoms, 1,372 k-points): 48 s on 4 vCPUs (Intel Xeon).", "r²SCAN single point (8 atoms, 605 k-points): 21 s on 4 vCPUs (Intel Xeon).", "Together these used 8.6 vCPU-minutes."]}}